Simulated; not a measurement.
{"material": "amorphous SiO₂/largely crystalline HfO₂ with an oxide layer of 75% Yb and 25% Be", "family": "dipole layers between amorphous silica and largely crystalline hafnia", "design": {"dopant": "Be", "codopant": "Yb", "share": 75}, "added_cations_1e14_per_cm2": {"Be": 1.81, "Yb": 5.44}, "method": "Learned potentials made this structure. NEP89 quenched the two films, and PET-MAD relaxed them, and then, with every mass set to 25 u, melted the middle of the stack at 5000 K, held it at 3200 K for 4.5 ps, cooled it to 1400 K in 9 ps and then to 100 K, and relaxed it. r²SCAN in VASP at 420 eV (PAW, Γ point, dipole correction) then relaxed it for up to 12 steps, towards 0.12 eV/Å. Atoms tagged 0 stayed where the potentials put them, and those tagged 2 moved as one body. A threshold shift is the vacuum step of a blank, which is the same stack with a layer of HfO₂, less this stack's. The learned potential is poor for open 4f shells, so it melted Lu in place of Yb, and only the DFT relaxation tells the two apart. There Yb is trivalent, with its 4f electrons held in the core, so their levels are left out of the gap. Our DFT code has no PAW file of Eu, Gd or Yb with 4f in the core, so VASP calculated these cells. The undoped ones are our DFT code's.", "check_against_measurements": "This method missed its check: for six elements, differences between mean shifts were 0.32 V off, where 0.25 was allowed and predicting no change gives 0.44. That supports a large change's direction, and not its size. The other quantities are unchecked. No measured shift was compared for Be. No measured shift was compared for Yb.", "limits": "There is no silicon channel, gate metal or fixed charge, and the layer was put at the interface by hand. The potentials have no explicit long-range electrostatics. PET-MAD's energies favour large dipoles more than r²SCAN's do, so it probably exaggerates differences between layers. The slab's free faces can set its gap. The melt's height is fixed by an assumed volume for each oxide, which the added thickness mostly repeats.", "note": "This is one small glass. Its step scatters from glass to glass by 0.6 to 1.2 V, depending on the layer, so only the mean of many is a prediction. A state's shares are of its weight inside VASP's PAW spheres, and another division would give other shares.", "zero_of_the_shifts": "The blank only adds HfO₂ to HfO₂, which should shift nothing, yet its vacuum step lies 0.26 ± 0.05 V from that of the stack with no layer, for an unknown cause. So the zero of these shifts is unsure by about that much, and those from the blank were mostly more negative than the measured ones.", "threshold_shift_of_all_cells_V": {"mean": -0.31, "standard_error": 0.082, "cells": 125, "mean_from_the_stack_with_no_layer": -0.051}, "r2SCAN": {"vacuum_step_hafnia_less_silica_eV": -2.776, "slab_gap_eV": 3.543, "highest_filled_state_shares": {"O": 0.97, "Si": 0.01, "Hf": 0.0, "Yb": 0.02, "Be": 0.0}, "lowest_empty_state_shares": {"O": 0.14, "Si": 0.0, "Hf": 0.86, "Yb": 0.0, "Be": 0.0}, "threshold_shift_V": 1.381, "largest_force_left_eV_per_angstrom": 0.147, "dopants": {"Be": {"effective_coordination_number": 3.33, "oxygen_bond_angstrom": 1.601, "share_of_its_oxygens_on_Si": 0.57, "share_of_its_oxygens_on_Hf": 0.43}, "Yb": {"effective_coordination_number": 5.35, "oxygen_bond_angstrom": 2.222, "share_of_its_oxygens_on_Si": 0.62, "share_of_its_oxygens_on_Hf": 0.46}}, "Si_O_Si_bridges": 39, "oxygens_on_one_Si": 18, "O_O_bonds": 0}, "structure_from_the_learned_potentials": {"cell_angstrom": [10.5, 10.5, 29.0], "elements": "O O Si O Si O O O O O Si Si O O O O O O O Si O O Si O O O O O Si O O O O Si O Si O Si O O Si O O O Si O O O Si O Si Si Si Si Si O O O O O O O O O Si Si Si Si O Si O Si O O O Hf O O O O O O O Hf Hf O O O O O Hf Hf O O O O O O Hf Hf O O Hf O Hf O O Hf Hf O Hf Hf O O Hf O Hf O O Hf O O O O O O Hf O Hf O O Hf O O O Hf O Hf Hf O O Hf Hf O Yb Be Yb Be O O O Yb O Yb O O O O Yb O O Yb O", "tags": "1110110010000111110001001100101010111010100110110100000000110000011111112122121211122221112122111121111112211221122212222121222211221112112221121111111111111111111", "positions_angstrom": [[8.804, 0.205, 17.82], [0.94, 2.113, 13.172], [1.317, 0.677, 9.433], [2.556, 7.418, 8.81], [2.089, 1.311, 12.392], [8.141, 2.305, 13.701], [2.048, 0.667, 7.983], [3.734, 3.728, 6.049], [1.319, 9.622, 9.909], [0.396, 8.59, 7.765], [4.088, 7.032, 8.46], [5.14, 9.681, 6.93], [4.251, 5.845, 7.372], [3.577, 1.494, 13.108], [6.75, 6.592, 11.61], [8.173, 2.903, 16.713], [0.604, 7.112, 10.231], [2.58, 6.309, 11.976], [7.866, 5.01, 7.66], [4.957, 4.532, 6.734], [5.914, 10.472, 8.132], [8.099, 0.095, 9.581], [1.022, 4.642, 8.623], [4.654, 8.32, 7.67], [0.454, 10.182, 15.02], [6.309, 8.86, 10.248], [7.579, 8.41, 7.961], [7.849, 2.363, 8.4], [8.989, 4.266, 16.26], [9.134, 9.117, 5.888], [10.371, 3.625, 15.591], [1.551, 3.405, 7.711], [9.094, 2.463, 10.832], [1.189, 8.236, 9.113], [4.747, 8.096, 12.306], [1.47, 5.862, 10.957], [0.584, 4.632, 11.628], [7.139, 3.821, 8.48], [6.157, 4.273, 12.553], [9.204, 5.132, 5.517], [10.304, 7.104, 14.497], [6.347, 9.361, 5.855], [3.873, 10.435, 6.257], [2.14, 5.052, 9.677], [5.623, 7.608, 11.014], [7.524, 7.031, 5.774], [6.896, 4.358, 9.977], [10.344, 1.212, 9.026], [2.306, 0.413, 6.399], [1.987, 1.459, 10.728], [7.704, 5.474, 6.112], [7.001, 9.549, 8.955], [0.225, 5.644, 5.905], [2.143, 3.384, 6.169], [7.676, 8.526, 6.335], [5.615, 3.677, 7.95], [6.231, 4.824, 5.705], [2.024, 1.841, 5.666], [4.842, 6.767, 9.856], [10.114, 4.249, 9.357], [0.423, 7.21, 5.449], [0.58, 5.734, 7.499], [1.295, 9.807, 5.734], [1.266, 4.502, 5.34], [0.193, 8.676, 6.174], [7.054, 4.977, 11.449], [9.746, 3.995, 10.938], [8.827, 1.552, 9.474], [10.359, 5.593, 14.118], [7.265, 0.947, 13.994], [1.803, 10.2, 12.648], [1.464, 9.41, 14.011], [9.161, 6.91, 21.825], [5.529, 2.702, 18.277], [7.412, 9.663, 23.599], [5.664, 8.374, 23.219], [3.959, 0.134, 20.053], [2.166, 4.39, 21.635], [5.1, 8.28, 18.23], [3.915, 1.98, 23.658], [2.081, 5.169, 17.77], [3.37, 7.12, 16.302], [5.093, 5.657, 14.836], [9.168, 3.131, 23.223], [0.413, 0.546, 22.124], [5.669, 4.382, 21.638], [0.417, 1.98, 23.652], [7.552, 7.655, 16.674], [7.326, 8.447, 19.601], [8.246, 0.255, 15.116], [9.162, 8.375, 23.217], [9.073, 9.65, 19.504], [3.909, 9.664, 23.593], [7.413, 7.222, 23.646], [9.422, 5.146, 17.605], [2.331, 5.048, 14.879], [3.917, 5.0, 19.999], [7.895, 5.066, 15.35], [7.413, 5.791, 22.119], [7.385, 1.678, 18.103], [7.366, 0.479, 19.962], [1.978, 7.968, 18.926], [5.724, 9.759, 19.495], [0.384, 0.077, 19.946], [2.163, 9.809, 19.46], [3.91, 7.224, 23.645], [3.913, 4.42, 23.591], [2.073, 4.055, 19.467], [4.053, 8.972, 16.393], [0.409, 9.666, 23.59], [3.912, 5.793, 22.119], [6.707, 7.025, 18.282], [7.322, 5.662, 19.834], [7.417, 1.978, 23.66], [3.914, 0.546, 22.131], [0.415, 4.421, 23.586], [3.699, 5.123, 16.337], [5.667, 9.633, 21.64], [2.164, 6.913, 21.821], [5.668, 3.128, 23.226], [2.166, 1.66, 21.837], [6.744, 10.392, 12.919], [5.663, 6.907, 21.829], [9.792, 8.227, 18.368], [2.161, 9.636, 21.635], [9.166, 4.385, 21.636], [2.166, 3.132, 23.221], [5.666, 1.657, 21.844], [4.069, 1.577, 17.334], [5.864, 1.666, 14.529], [9.164, 1.661, 21.839], [7.415, 0.543, 22.132], [0.268, 3.11, 19.525], [7.678, 3.118, 19.481], [0.237, 7.38, 16.093], [2.162, 8.376, 23.214], [0.92, 7.919, 13.619], [5.737, 4.28, 19.475], [0.412, 5.795, 22.113], [7.418, 4.419, 23.594], [9.157, 9.636, 21.638], [9.295, 4.32, 19.529], [0.717, 6.773, 18.018], [0.414, 7.225, 23.641], [9.988, 1.714, 14.592], [4.211, 1.787, 14.65], [6.907, 7.065, 14.719], [0.842, 4.641, 14.735], [2.834, 2.511, 18.563], [2.952, 8.932, 14.526], [0.384, 5.73, 19.874], [6.371, 3.759, 14.48], [5.516, 8.683, 15.054], [4.764, 9.974, 13.398], [5.788, 0.33, 17.75], [5.509, 5.427, 17.794], [8.879, 7.861, 14.372], [3.967, 0.496, 15.556], [3.291, 6.801, 13.789], [2.951, 10.265, 17.68], [4.158, 3.06, 15.829], [9.182, 9.142, 16.221], [8.641, 4.864, 11.725]]}, "structure_after_r2SCAN": {"cell_angstrom": [10.5, 10.5, 29.0], "elements": "O O Si O Si O O O O O Si Si O O O O O O O Si O O Si O O O O O Si O O O O Si O Si O Si O O Si O O O Si O O O Si O Si Si Si Si Si O O O O O O O O O Si Si Si Si O Si O Si O O O Hf O O O O O O O Hf Hf O O O O O Hf Hf O O O O O O Hf Hf O O Hf O Hf O O Hf Hf O Hf Hf O O Hf O Hf O O Hf O O O O O O Hf O Hf O O Hf O O O Hf O Hf Hf O O Hf Hf O Yb Be Yb Be O O O Yb O Yb O O O O Yb O O Yb O", "tags": "1110110010000111110001001100101010111010100110110100000000110000011111112122121211122221112122111121111112211221122212222121222211221112112221121111111111111111111", "positions_angstrom": [[8.542, 0.306, 17.581], [0.825, 2.283, 13.103], [1.263, 0.678, 9.384], [2.556, 7.418, 8.81], [1.933, 1.458, 12.28], [7.995, 2.422, 13.559], [2.048, 0.667, 7.983], [3.734, 3.728, 6.049], [1.334, 9.635, 9.901], [0.396, 8.59, 7.765], [4.088, 7.032, 8.46], [5.14, 9.681, 6.93], [4.251, 5.845, 7.372], [3.437, 1.604, 12.942], [6.751, 6.6, 11.657], [7.911, 3.042, 16.488], [0.551, 7.118, 10.192], [2.533, 6.402, 11.897], [7.866, 5.01, 7.66], [4.957, 4.532, 6.734], [5.914, 10.472, 8.132], [8.075, 0.09, 9.61], [1.022, 4.642, 8.623], [4.654, 8.32, 7.67], [0.257, 10.262, 14.887], [6.308, 8.844, 10.239], [7.579, 8.41, 7.961], [7.849, 2.363, 8.4], [8.785, 4.384, 16.018], [9.134, 9.117, 5.888], [10.18, 3.725, 15.416], [1.551, 3.405, 7.711], [9.132, 2.433, 10.816], [1.189, 8.236, 9.113], [4.771, 8.101, 12.298], [1.423, 5.888, 10.92], [0.568, 4.654, 11.62], [7.139, 3.821, 8.48], [6.062, 4.292, 12.492], [9.204, 5.132, 5.517], [10.107, 7.206, 14.279], [6.347, 9.361, 5.855], [3.873, 10.435, 6.257], [2.131, 5.061, 9.678], [5.63, 7.597, 10.994], [7.524, 7.031, 5.774], [6.894, 4.376, 9.966], [10.29, 1.161, 8.934], [2.306, 0.413, 6.399], [1.86, 1.573, 10.632], [7.704, 5.474, 6.112], [7.001, 9.549, 8.955], [0.225, 5.644, 5.905], [2.143, 3.384, 6.169], [7.676, 8.526, 6.335], [5.615, 3.677, 7.95], [6.231, 4.824, 5.705], [2.024, 1.841, 5.666], [4.848, 6.749, 9.857], [10.11, 4.243, 9.352], [0.423, 7.21, 5.449], [0.58, 5.734, 7.499], [1.295, 9.807, 5.734], [1.266, 4.502, 5.34], [0.193, 8.676, 6.174], [7.038, 4.966, 11.442], [9.745, 3.981, 10.927], [8.811, 1.534, 9.457], [10.189, 5.691, 13.945], [7.118, 1.062, 13.782], [1.567, 10.368, 12.525], [1.263, 9.517, 13.849], [8.896, 6.987, 21.552], [5.292, 2.788, 18.067], [7.146, 9.739, 23.325], [5.399, 8.45, 22.946], [3.699, 0.231, 19.799], [1.9, 4.467, 21.362], [4.859, 8.376, 18.001], [3.65, 2.057, 23.384], [1.836, 5.341, 17.55], [3.209, 7.235, 16.077], [4.92, 5.76, 14.689], [8.902, 3.208, 22.95], [0.148, 0.623, 21.851], [5.404, 4.458, 21.365], [0.152, 2.057, 23.379], [7.291, 7.745, 16.414], [7.071, 8.559, 19.332], [8.07, 0.336, 14.902], [8.897, 8.451, 22.944], [8.807, 9.752, 19.244], [3.643, 9.741, 23.32], [7.147, 7.299, 23.372], [9.194, 5.262, 17.377], [2.159, 5.136, 14.709], [3.668, 5.113, 19.753], [7.708, 5.197, 15.113], [7.148, 5.868, 21.845], [7.137, 1.782, 17.855], [7.1, 0.58, 19.711], [1.699, 8.1, 18.669], [5.466, 9.855, 19.235], [0.113, 0.172, 19.699], [1.895, 9.925, 19.197], [3.645, 7.301, 23.371], [3.648, 4.496, 23.317], [1.813, 4.2, 19.201], [3.85, 9.107, 16.184], [0.144, 9.742, 23.316], [3.646, 5.87, 21.845], [6.467, 7.134, 18.017], [7.07, 5.757, 19.597], [7.152, 2.055, 23.386], [3.648, 0.623, 21.858], [0.15, 4.498, 23.313], [3.481, 5.244, 16.153], [5.402, 9.709, 21.367], [1.899, 6.989, 21.548], [5.402, 3.205, 22.952], [1.901, 1.737, 21.563], [6.603, 10.531, 12.678], [5.398, 6.983, 21.555], [9.511, 8.312, 18.142], [1.895, 9.713, 21.362], [8.9, 4.462, 21.362], [1.901, 3.209, 22.948], [5.401, 1.734, 21.57], [3.834, 1.695, 17.102], [5.7, 1.705, 14.354], [8.899, 1.738, 21.566], [7.15, 0.62, 21.858], [0.029, 3.227, 19.249], [7.444, 3.216, 19.226], [0.023, 7.493, 15.884], [1.897, 8.453, 22.941], [0.709, 8.046, 13.417], [5.496, 4.381, 19.223], [0.147, 5.872, 21.84], [7.152, 4.495, 23.32], [8.892, 9.712, 21.365], [9.047, 4.411, 19.269], [0.444, 6.884, 17.782], [0.148, 7.302, 23.367], [9.823, 1.802, 14.437], [4.049, 1.89, 14.445], [6.678, 7.177, 14.382], [0.678, 4.723, 14.518], [2.596, 2.709, 18.251], [2.764, 9.054, 14.333], [0.119, 5.826, 19.64], [6.152, 3.832, 14.437], [5.317, 8.824, 14.878], [4.646, 10.112, 13.216], [5.537, 0.427, 17.51], [5.281, 5.521, 17.576], [8.673, 7.95, 14.156], [3.742, 0.62, 15.349], [3.212, 6.936, 13.678], [2.709, 10.394, 17.45], [4.027, 3.177, 15.613], [8.941, 9.218, 15.994], [8.619, 4.828, 11.716]]}, "run_times": ["melt and quench of 2 cells with the learned potential PET-MAD, 64 runs (163 atoms): 3,358 to 9,322 s each on 4 vCPUs (AMD EPYC).", "r²SCAN relaxation in VASP, 128 runs (163 atoms): 1,114 to 22,033 s each on 16 vCPUs (AMD EPYC, Intel Xeon).", "HSE06 single point in VASP, 4 runs (163 atoms): 1,211 to 2,397 s each on 16 vCPUs (AMD EPYC, Intel Xeon)."]}